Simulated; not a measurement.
{"formula": "Ge4SeS3", "space_group": "Pm", "property": "electric field gradients and quadrupole couplings", "method": {"name": "r²SCAN+rVV10", "program": "dft", "known_error": "In our tests on 74 crystals, 83 quadrupole couplings of various elements lay typically 10% from the measured ones, and within 25% four times in five, though small ones can be far off."}, "notes": ["The gradients are for atoms at rest. Vzz is the tensor's principal value of largest size. A coupling is the size of eQVzz/h, for the isotope's tabulated quadrupole moment Q (Stone, IAEA, INDC(NDS)-0833, 2021). A site's number counts its element's sites in the structure's order."], "caution": "The crystal's structure or ground state is in some doubt; see the notes after the results.", "structure": {"cell": {"a": 4.626, "b": 3.655, "c": 10.96, "beta": 90.07}, "sites": [["Ge", "1a", 0, 0, 0], ["Ge", "1a", 0.4955, 0, 0.3824], ["Ge", "1b", -0.0785, 0.5, 0.4843], ["Ge", "1b", 0.4126, 0.5, 0.8984], ["Se", "1a", 0.7201, 0, 0.8028], ["S", "1a", 0.2169, 0, 0.5641], ["S", "1b", 0.1998, 0.5, 0.3031], ["S", "1b", 0.6994, 0.5, 0.0768]], "relaxed_in": "r²SCAN+rVV10", "starting_structure": "a calculated one from the Open Quantum Materials Database"}, "values": {"sites": {"Ge1": {"Vzz_1e21_V_per_m2": -7.92, "asymmetry": 0.19, "isotope": "73Ge", "quadrupole_coupling_size_MHz": 37.5, "highest_NQR_line_MHz": 6.24}, "Ge2": {"Vzz_1e21_V_per_m2": -9.34, "asymmetry": 0.17, "isotope": "73Ge", "quadrupole_coupling_size_MHz": 44.3, "highest_NQR_line_MHz": 7.36}, "Ge3": {"Vzz_1e21_V_per_m2": -9.48, "asymmetry": 0.13, "isotope": "73Ge", "quadrupole_coupling_size_MHz": 44.9, "highest_NQR_line_MHz": 7.48}, "Ge4": {"Vzz_1e21_V_per_m2": -8.27, "asymmetry": 0.2, "isotope": "73Ge", "quadrupole_coupling_size_MHz": 39.2, "highest_NQR_line_MHz": 6.51}, "Se": {"Vzz_1e21_V_per_m2": -4.1, "asymmetry": 0.1}, "S1": {"Vzz_1e21_V_per_m2": -4.55, "asymmetry": 0.2, "Vzz_axis": "at 58° to its shortest bond (to Ge)", "isotope": "33S", "quadrupole_coupling_size_MHz": 7.64, "highest_NQR_line_MHz": 3.84}, "S2": {"Vzz_1e21_V_per_m2": -4.55, "asymmetry": 0.2, "Vzz_axis": "at 59° to its shortest bond (to Ge)", "isotope": "33S", "quadrupole_coupling_size_MHz": 7.64, "highest_NQR_line_MHz": 3.84}, "S3": {"Vzz_1e21_V_per_m2": -4.6, "asymmetry": 0.16, "Vzz_axis": "at 60° to its shortest bond (to Ge)", "isotope": "33S", "quadrupole_coupling_size_MHz": 7.72, "highest_NQR_line_MHz": 3.88}}}, "ground_state": {"method": "r²SCAN+rVV10", "program": "dft", "energy_above_hull_meV_per_atom": 74, "magnetic_order": "none"}, "notes_on_the_results": {"notes": ["By Löwdin's projections, S1's p orbital along the axis of Vzz holds 1.60 electrons, and the two across it 1.42 each on average; S2's p orbital along the axis of Vzz holds 1.59 electrons, and the two across it 1.42 each on average; S3's p orbital along the axis of Vzz holds 1.59 electrons, and the two across it 1.42 each on average. These counts move charge from anions to cations, so they compare only between sites with like neighbours, and to about 0.03 electron. In our tests an imbalance of under 0.2 electron followed the gradient poorly.", "The remaining notes are on the crystal's structure and ground state.", "The crystal's relaxation moved far from the starting structure.", "At its size, the gap in r²SCAN+rVV10 is typically 20 to 40% too narrow, by our tests, and can be under half the real one."]}, "run_times": {"this_property": ["r²SCAN+rVV10 single point with electric field gradients (8 atoms, 192 k-points): 22 s on 4 vCPUs (AMD EPYC).", "r²SCAN+rVV10 single point (8 atoms, 192 k-points): 34 s on 4 vCPUs (AMD EPYC).", "Together these used 3.7 vCPU-minutes."]}}